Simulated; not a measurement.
{"formula": "BiSe2", "space_group": "C2/m", "property": "point defect", "of": {"defect": "I on Se's site", "site": ["Se", "4i", 0.351, 0, 0.3911]}, "method": {"name": "HSE06 supercell at one k-point, with the atoms held where r²SCAN+rVV10 left them after a search in PBEsol, and corrected for its size", "program": "VASP 6.6.1, with our DFT code for the band gap and the permittivities, and pydefect 0.10.1 for the correction"}, "notes": ["Charges from +1 to −1 were calculated, in a supercell of 48 atoms whose images lie 11.5 Å apart. There, at one mean-value k-point, away from Γ, VASP relaxed eleven defect structures with PBEsol, and then, with r²SCAN+rVV10, the best at each charge that the defect held. A relaxation stops, often at its first step in the second functional, once it is predicted to gain under 4 meV more in the first or 8 meV in the second, and that gain is counted. One that runs out of steps may have up to 50 meV left. The size correction (after Kumagai and Oba) uses a static permittivity of 13 to 93 by axis. Of two sites it is on the one that is lowest at a charge of +1, by 0.40 eV in PBEsol. Its other charges were started only there, and on another site its levels may differ.", "Only the nearest neighbours are listed, so longer bonds may be left out.", "A shallow level's depth isn't the hybrid's own, since the model takes its mass and permittivity from the study in r²SCAN.", "The remaining notes are on the crystal's structure and ground state.", "The ground state's two gaps alone don't show whether spin–orbit coupling has inverted the bands.", "Without spin–orbit coupling, the gap in r²SCAN+rVV10 of a compound of Pb, Bi or Po can be far wider than the real one, as it is in PbTe and Bi₂Te₃.", "With spin–orbit coupling a gap in r²SCAN+rVV10 is usually too narrow, unless the bands are inverted, so it needn't be nearer the real one than the gap without."], "caution": "Some of these results are doubtful; see the notes after them.", "values": {"host_band_gap_eV": 1.03, "stable_charges": [1, 0], "transition_levels": [{"charges": "+1/0", "above_valence_band_eV": 1.03, "below_conduction_band_eV": 0.0, "kind": "shallow donor"}]}, "structure": {"cell": {"a": 11.213, "b": 4.103, "c": 8.035, "beta": 107.4}, "sites": [["Bi", "4i", 0.1013, 0, 0.3275], ["Se", "4i", 0.351, 0, 0.3911], ["Se", "4i", 0.3903, 0, 0.9299]], "relaxed_in": "r²SCAN+rVV10", "starting_structure": "a calculated one from the Alexandria database"}, "ground_state": {"method": "r²SCAN+rVV10", "program": "our DFT code", "energy_above_hull_meV_per_atom": 37, "magnetic_order": "none"}, "notes_on_the_results": {"notes": ["VASP then ran HSE06 on two of the defect's structures and on the perfect cell, with the atoms held. Those are the states that were stable in r²SCAN or might become so, and the hybrid hasn't tested any other charge. The valence-band top is the perfect cell's highest level, moved by r²SCAN's step from its k-point to the true top, and the gap of 1.0 eV is HSE06's by our DFT code. These values leave out spin–orbit coupling, which narrows the ground state's gap by 0.50 eV.", "As the Fermi level rises through the gap, the defect's charge goes from +1 to 0. (+1/0) is shallow: no deeper state of its electron was found, and a hydrogen-like model with a calculated band mass of 0.19 free-electron masses binds it by under 0.01 eV. No negative state was found to be stable in the gap.", "Counting from the valence-band top, the study from r²SCAN+rVV10's energies, in the same gap, has (+1/0) shallow, under 0.01 eV from the conduction-band bottom by a hydrogen-like model.", "At a charge of +1, it has 5 Bi at 3.07 to 3.70 Å and 4 Se at 3.47 to 3.66 Å, where Se had 5 Bi at 2.69 to 3.64 Å and 3 Se at 3.28 to 3.86 Å, and lies 0.3 Å off the site.", "At a charge of −1 the extra electrons spread widely from each of the search's usual starting structures that settled in PBEsol, whose conduction band lies too low. So four distorted starting structures were relaxed again at a k-point where that band lies 0.34 eV higher. None gave a settled structure with those electrons localised in the gap. A DX centre isn't ruled out.", "The remaining notes are on the crystal's structure and ground state.", "The crystal's relaxation moved far from the starting structure.", "The crystal's relaxation began in space group P-1 with 6 atoms in the primitive cell, and ended within 0.03 Å of the higher symmetry of space group C2/m.", "Another structure of this formula, one from the Materials Project in space group C2/m too but with its atoms arranged differently, lies 22 meV per atom below the crystal."], "on_the_method": {"known_error": "Twenty donors' levels were 0.13 eV from measured ones on average, but the eight deeper than 0.1 eV were 0.3 off and the worst 1.2."}}, "run_times": {"this_property": ["Our DFT code, r²SCAN single point, 2 runs (6 atoms): 9 s (64 k-points) and 16 s (216 k-points) on 4 vCPUs (AMD EPYC).", "Our DFT code, r²SCAN single point with band energies (6 atoms, 160 k-points, bands at 371 k-points): 13 s on 16 vCPUs (AMD EPYC).", "Our DFT code, r²SCAN single point with band energies, 4 runs (6 atoms, 160 k-points): from 15 s (bands at 45 k-points) to 19 s (bands at 15 k-points) on 4 vCPUs (AMD EPYC), summing to 71 s.", "Our DFT code, HSE06 single point with band energies (6 atoms, 105 k-points, bands at 8 k-points): 3.0 min on 16 vCPUs (AMD EPYC).", "Our DFT code, r²SCAN single point with band energies (6 atoms, 120 k-points, bands at 4 k-points): 11 s on 4 vCPUs (AMD EPYC).", "Our DFT code, r²SCAN DFPT Γ-point phonons, permittivity and Born charges with their ground state (6 atoms, 160 k-points, 972-point k-mesh for the density and further k-points of its own for the field's response): 88 s on 16 vCPUs (AMD EPYC).", "pydefect, finite-size charge corrections, 11 runs: 2 to 3 s each on 4 vCPUs, summing to 27 s.", "Its runs, timed or not, include those on the perfect crystal, and the semilocal search for the defect's structures."]}}